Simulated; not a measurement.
{"formula": "K4IrO5", "space_group": "I4", "property": "magnetic ordering temperature, exchange couplings and magnons", "method": {"name": "r²SCAN fit to collinear orders' energies, with a classical Monte Carlo", "program": "The DFT code and UppASD 6.0.2", "known_error": "On insulators in our tests, it came within a quarter of the measured ordering temperature for 8 of 17, and was mostly too high."}, "notes": ["The couplings are from the energies of collinear orders, with the relaxed crystal held. 12 runs were made, in cells of up to 40 atoms. The k-meshes have 15 to 36 points.", "The magnons are from linear spin-wave theory without anisotropy.", "The Curie–Weiss temperature is much rougher than an ordering temperature, and can have the wrong sign where couplings compete.", "A coupling's neighbours are the number of such pairs that an atom of its first site has, on average.", "With the same couplings, quantum spins S would have mean-field and Curie–Weiss temperatures (S + 1)/S times as large as these classical ones.", "The values leave out spin–orbit coupling.", "The remaining notes are on the crystal's structure and ground state.", "With spin–orbit coupling a gap in r²SCAN is usually too narrow, so it needn't be nearer the real one than the gap without.", "The magnetic orders were compared without spin–orbit coupling, which is strong on Ir, and can change which is lowest.", "r²SCAN can choose the wrong magnetic order, or give one to a crystal that really has none."], "caution": "The crystal's structure or ground state is in some doubt; see the notes after the results.", "values": {"neel_temperature_K": 16, "mean_field_temperature_K": 24, "curie_weiss_temperature_K": -43, "model_keeps_the_order": true, "magnon_bandwidth_meV": 5.3, "fastest_magnon_speed_km_per_s": 3.2, "slowest_magnon_speed_km_per_s": 0.92, "mean_spins_with_what_they_induce_μB": {"Ir": 3.0}, "chief_couplings": [{"pair": "Ir–Ir", "distance_Å": 5.38, "neighbours": 2, "spins": "parallel", "J_meV": -0.91}, {"pair": "Ir–Ir", "distance_Å": 6.29, "neighbours": 8, "spins": "opposed", "J_meV": -1.08}, {"pair": "Ir–Ir", "distance_Å": 8.04, "neighbours": 4, "spins": "parallel", "J_meV": -0.16}]}, "structure": {"cell": {"a": 8.039, "c": 5.383}, "sites": [["K", "8c", 0.098, 0.2991, 0], ["Ir", "2a", 0, 0, 0.456], ["O", "2a", 0, 0, 0.1128], ["O", "8c", 0.0735, 0.225, 0.506]], "relaxed_in": "r²SCAN", "starting_structure": "a calculated one from the Alexandria database"}, "ground_state": {"method": "r²SCAN", "program": "dft", "energy_above_hull_meV_per_atom": 22, "magnetic_order": "antiferromagnetic"}, "notes_on_the_results": {"notes": ["They are fitted to E = −Σ J e·e over pairs of unit vectors, so a positive J favours parallel spins. There are 3 couplings, out to 8.0 Å, which take in those of longer bonds. The fit misses the energies by 0.01 meV per spin, where those energies span 8.6 meV per spin.", "All of one atom's couplings add up to: Ir +6.15 meV. In such a sum each counts as positive where it favours this order. In the model, parallel spins lie 8.6 meV per spin above this order, with the structure held.", "In the model this order is stable against every small turn, so no spiral, canting or other order lies lower.", "The remaining notes are on the crystal's structure and ground state.", "Without a U, the gap in r²SCAN of a compound with moments on an open d shell can be several times too narrow."]}, "run_times": {"this_property": ["r²SCAN single point, 4 runs (20 atoms, 24 k-points, spin-polarised): 34 to 48 s each on 4 vCPUs (Intel Xeon), summing to 2.6 min.", "r²SCAN single point, 8 runs (spin-polarised): from 17 s (40 atoms, 3×3×3 k-mesh) to 29 s (40 atoms, 15 k-points) on 16 vCPUs (Intel Xeon), summing to 3.0 min.", "UppASD, classical Heisenberg Monte Carlo temperature scan with the model's ground state and spin waves (2 spins and 14 couplings per cell, supercells of some thousands of spins): 18 s on 16 vCPUs (AMD EPYC).", "Together these used 64 vCPU-minutes."]}}